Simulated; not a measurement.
{"formula": "Cs2SiP2", "space_group": "Ibam", "property": "band gap under pressure", "method": {"name": "r²SCAN+rVV10, from cells of slightly less and more volume with the shape and atoms relaxed, at 0 K", "program": "dft", "known_error": "In our tests of r²SCAN on nine mostly stiff crystals without moments, the gap's dE/d ln V was on average 1.0 eV from the measured one and its dE/dP 7 meV per GPa, though a soft crystal's error per GPa can be many times that."}, "notes": ["The remaining notes are on the crystal's structure and ground state.", "The gap in r²SCAN+rVV10 is typically 20 to 30% too narrow, by our tests."], "caution": "Some of these results are doubtful; see the notes after them.", "structure": {"cell": {"a": 7.413, "b": 14.144, "c": 6.171}, "sites": [["Cs", "8j", 0.1624, 0.351, 0], ["Si", "4a", 0, 0, 0.25], ["P", "8j", 0.153, 0.0874, 0]], "relaxed_in": "r²SCAN+rVV10", "starting_structure": "a measured one from the Crystallography Open Database"}, "values": {"gap_slope_with_pressure_meV_per_GPa": -15.2, "gap_slope_with_log_volume_eV": 0.33, "least_direct_gap_slope_with_log_volume_eV": 1.91, "hydrostatic_bulk_modulus_GPa": 21.8}, "ground_state": {"method": "r²SCAN+rVV10", "program": "dft", "energy_above_hull_meV_per_atom": 0, "band_gap_eV": 1.57, "magnetic_order": "none"}, "notes_on_the_results": {"notes": ["With 2% less and more volume (steps of 0.02 in ln V), and the shape and atoms relaxed, the pressure changes by +0.47 and −0.40 GPa, which is a bulk modulus of 21.8 GPa. Each 1% of volume changes a by 0.50%, b by 0.35% and c by 0.15%.", "The r²SCAN+rVV10 gap changes by −7 meV when squeezed and by +6 meV when stretched, so dE/d ln V is 0.33 eV and dE/dP is −15.2 meV per GPa.", "The least direct gap changes by −38 meV when squeezed and by +39 meV when stretched, so its dE/d ln V is 1.91 eV and its dE/dP is −87.5 meV per GPa.", "Its elastic constants didn't settle whether the structure is mechanically stable, and these results are for it with its symmetry kept.", "A slope of under 1 eV in the volume is within the method's error, so even its sign is unsure."]}, "run_times": {"this_property": ["r²SCAN+rVV10 relaxation in a fixed cell, 6 runs (10 atoms, 135 k-points): from 7 s (1 step) to 14 s (4 steps) on 16 vCPUs (AMD EPYC), summing to 58 s.", "r²SCAN+rVV10 single point with band energies, 3 runs (10 atoms, 32 k-points, bands at 40 k-points): 12 to 16 s each on 4 vCPUs (AMD EPYC), summing to 43 s.", "Together these used 18 vCPU-minutes."]}}